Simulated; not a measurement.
{"formula": "La2Ru2Ge", "space_group": "C2/c", "property": "orbital make-up of the electronic states", "method": {"name": "r²SCAN, with Löwdin's projections of the states", "program": "our DFT code", "known_error": "In our tests on 61 crystals, our DFT code and VASP agreed within 0.05 eV on a centre and 1 point on a share nine times in ten, but another choice of orbitals often changes a share by 10 to 60% of itself, and typically moves a centre by 0.1 eV, or by 0.3 for an early metal's d and 0.7 for a metal's p."}, "notes": ["Our DFT code projects the states on free atoms' orbitals, made orthogonal by Löwdin's method, and our own script averages over energy, so counts and shares are approximate.", "A shell's centre is the mean energy of the middle 80% of its filled states, over all its element's atoms, and its marks are the means around their 10% and 90% points. Its count includes its share of the bonds, so a formally empty shell has one too.", "Energies are from the Fermi level, and states are counted down to −12 eV, or −17 for La 5d, Ge 4s and Ge 4p. A shell may have gaps between its marks, so its centre is a mean and needn't be a level. Weight in a distant band can pull a mark far out, and the centre too.", "Densities of states are of both spins, and are converged to about 5%, except beside narrow peaks and in dips. Those at the Fermi level are averaged over about 0.1 eV, so beside a steep edge they take in its tail.", "The rest of the states lies in shells that aren't named, such as most elements' outer s, or in no orbital, as between the atoms. Most metals' empty p shells aren't projected on, so their neighbours' counts and shares take in part of that weight.", "The d shell of La is wide enough to take in part of the neighbours' states, so its weight in the filled states and at the Fermi level can be too high.", "The f shell of La is empty in the free atom, so its count is mixed in from other states, and its weight in the filled states and at the Fermi level depends much on the projection."], "values": {"filled_shells": {"La 5d": {"electrons_per_atom": 2.1, "centre_eV": -2.32, "lower_mark_eV": -5.5, "upper_mark_eV": -0.7}, "La 4f": {"electrons_per_atom": 0.2, "centre_eV": -1.64, "lower_mark_eV": -3.2, "upper_mark_eV": -0.5}, "Ru 4d": {"electrons_per_atom": 7.4, "centre_eV": -2.04, "lower_mark_eV": -3.6, "upper_mark_eV": -0.8}, "Ge 4s": {"electrons_per_atom": 1.4, "centre_eV": -8.97, "lower_mark_eV": -9.2, "upper_mark_eV": -5.8}, "Ge 4p": {"electrons_per_atom": 2.7, "centre_eV": -3.03, "lower_mark_eV": -4.3, "upper_mark_eV": -0.8}}, "states_at_the_fermi_level_per_eV_per_atom": 0.35, "mean_states_per_eV_per_atom_in_ranges_from_the_fermi_level": {"−1.5 to 0 eV": 0.93, "−0.3 to 0 eV": 0.37, "0 to 0.3 eV": 0.72, "0 to 1.5 eV": 0.82}, "shares_at_the_fermi_level_percent": {"Ru 4d": 47, "La 5d": 30, "Ge 4p": 9, "La 4f": 4, "Ge 4s": 1, "the rest": 9}, "states_at_the_fermi_level_per_eV_per_atom_of_its_element": {"La 5d": 0.26, "La 4f": 0.035, "Ru 4d": 0.41, "Ge 4s": 0.025, "Ge 4p": 0.16}}, "structure": {"cell": {"a": 9.968, "b": 5.74, "c": 7.986, "beta": 106.85}, "sites": [["La", "8f", 0.1438, 0.1525, 0.1439], ["Ru", "8f", 0.135, 0.3469, 0.5194], ["Ge", "4e", 0, 0.6033, 0.25]], "relaxed_in": "r²SCAN", "starting_structure": "a calculated one from the Alexandria database"}, "ground_state": {"method": "r²SCAN", "program": "our DFT code", "energy_above_hull_meV_per_atom": 47, "magnetic_order": "none"}, "notes_on_the_results": {"notes": ["Within 1.5 eV of the Fermi level the density of states, per eV and atom and averaged over about 0.1 eV, is highest (1.61) at −1.45 eV. Within 1.5 eV of the Fermi level it is lowest (0.30) at −0.10 eV."]}, "run_times": {"this_property": ["Our DFT code, r²SCAN single point with density of states (10 atoms, 320 k-points, 1,764-point k-mesh for the density of states): 50 s on 16 vCPUs (AMD EPYC)."]}}